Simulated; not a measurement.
{"formula": "Sc5Au2", "space_group": "Ibam", "property": "magnetic ground state among collinear orders", "method": {"name": "r²SCAN", "program": "dft", "known_error": "On metals with no moment on V to Ni or in an f shell in our tests, it told rightly whether a magnet has a net moment or is an antiferromagnet in 4 of 7, gave moments to 7 of 18 that have no magnetic order, and made weak magnets' moments several times too large. Its competing phases and elements may have used any of our builds. Put on one zero, their energies agreed within 0.13 meV per atom in nine of ten, but about one magnetic run in fifty ended in another state."}, "notes": ["The moments are spins alone, and a site's is that within a sphere whose radius is about 0.4 of its atom's shortest bond.", "A label such as Sc2 counts that element's sites, in the structure's order.", "The values with spin–orbit coupling rest on a further run, with no atom moved and the spins started along c. All the others leave it out.", "The polarisation is averaged over about 0.1 eV."], "caution": "Some of these results are doubtful; see the notes after them.", "structure": {"cell": {"a": 6.668, "b": 14.41, "c": 6.327}, "sites": [["Sc", "4a", 0, 0, 0.25], ["Sc", "8g", 0, 0.2289, 0.25], ["Sc", "8j", 0.1447, 0.4122, 0], ["Au", "8j", 0.2515, 0.6181, 0]], "relaxed_in": "r²SCAN", "starting_structure": "a calculated one from the Alexandria database"}, "values": {"magnetic_order": "ferromagnetic", "kind_of_order_is_decided_in_this_method": false, "net_moment_μB_per_formula_unit": 1.03, "magnetisation_T": 0.079, "site_moments_μB": {"Sc2": 0.14, "Sc3": 0.13}, "spin_polarisation_at_fermi_level_percent": 74, "with_spin_orbit": {"net_spin_moment_μB_per_formula_unit": 1.04}, "without_it_on_the_same_k_points": {"net_spin_moment_μB_per_formula_unit": 1.03}, "list_of_orders": [{"order": "parallel spins", "energy_meV_per_magnetic_atom": 0}, {"order": "spins opposed in all of the Sc2–Sc2 pairs at 6.60 Å", "energy_meV_per_magnetic_atom": 2.4}, {"order": "no moments", "energy_meV_per_magnetic_atom": 13.8}]}, "ground_state": {"method": "r²SCAN", "program": "dft", "energy_above_hull_meV_per_atom": 75}, "notes_on_the_results": {"notes": ["By their coarse meshes of k-points, the list's energies can be several meV off.", "The magnetic order is undecided, since the lowest states are too close to rank with confidence. One of them has opposed spins and no net moment, and the values are for another. DFT often gives a metal weak moments that the real one lacks, so this one's may not be real.", "This is the lowest state found from ten collinear starts. The list's distances and energies, per magnetic atom, are from rougher runs with fewer k-points, on the structure relaxed from parallel spins. With the full k-points, and relaxed only where that promised a gain, the best other state lies 2.6 meV per magnetic atom higher. The atoms that count as magnetic here are 4/5 of the Sc."]}}